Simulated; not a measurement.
{"formula": "ReO3F", "space_group": "P2/c", "property": "spin–orbit splittings at the band edges", "method": {"name": "r²SCAN with spin–orbit coupling", "program": "dft", "known_error": "In our tests on 11 semiconductors with no atom heavier than tellurium, r²SCAN's split-off energies were typically 5% under the measured ones (in Carrier and Wei, arXiv:cond-mat/0403409), while its gaps are usually too narrow, and its spin splittings have had only one test against measurement (Sakano et al., arXiv:1205.3005)."}, "notes": ["The bands, and so the gap, were made self-consistent with spin–orbit coupling, with no atom moved.", "The crystal has an inversion, which with time reversal keeps every level twofold, so no band's spins are split.", "Coordinates of k are in the reciprocal axes of the conventional cell.", "The remaining notes are on the crystal's structure and ground state.", "The gap in r²SCAN+rVV10 is typically 20 to 30% too narrow, by our tests."], "values": {"r²SCAN_gap_without_the_coupling_eV": 3.45, "r²SCAN_gap_with_the_coupling_eV": 3.39, "valence_top_at": "near k = (0, 0.17, 0)", "conduction_bottom_at": "zone-boundary point k = (0.5, 0, 0)", "valence_spin_splitting_meV": 0, "valence_spin_splitting_coefficient_α_eV_Å": 0, "conduction_spin_splitting_meV": 0, "conduction_spin_splitting_coefficient_α_eV_Å": 0}, "structure": {"cell": {"a": 6.741, "b": 5.906, "c": 10.182, "beta": 90.05}, "sites": [["Re", "2e", 0, 0.0553, 0.25], ["Re", "4g", 0.3344, 0.2834, 0.8644], ["O", "2f", 0.5, 0.5507, 0.25], ["O", "4g", 0.1494, 0.2298, 0.1652], ["O", "4g", 0.1655, 0.032, 0.8908], ["O", "4g", 0.1881, 0.4993, 0.9107], ["O", "4g", 0.485, 0.2412, 0.9937], ["F", "2f", 0.5, 0.9553, 0.25], ["F", "4g", 0.1669, 0.234, 0.6877]], "relaxed_in": "r²SCAN+rVV10", "starting_structure": "a calculated one from the Materials Project"}, "ground_state": {"method": "r²SCAN+rVV10", "program": "dft", "energy_above_hull_meV_per_atom": 0, "magnetic_order": "none"}, "notes_on_the_results": {"notes": ["Without the coupling, neither edge is a threefold level that lies clear of the other bands, so no split-off energy is given."]}, "run_times": {"this_property": ["r²SCAN single point (30 atoms, 24 k-points): 15 s on 4 vCPUs (AMD EPYC).", "r²SCAN single point (30 atoms, 96 k-points): 15 s on 16 vCPUs (AMD EPYC).", "r²SCAN single point with band energies, 3 runs (30 atoms, 24 k-points): from 10 s (bands at 19 k-points) to 18 s (bands at 62 k-points) on 16 vCPUs (AMD EPYC), summing to 41 s.", "r²SCAN+SOC single point with band energies (30 atoms, 24 k-points, with a search for the band edges over many further k-points): 32 s on 16 vCPUs (AMD EPYC).", "Together these used 24 vCPU-minutes."]}}